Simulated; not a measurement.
{"formula": "K2GdIrO6", "space_group": "Fm-3m", "property": "band gap", "method": {"name": "HSE06, without phonons or spin–orbit coupling", "program": "dft", "known_error": "In our one test on a magnet of a 4d or 5d metal HSE06's gap was about 2 eV wider than the measured one, and in 44 magnetic insulators of 3d metals it missed by 0.7 eV on average."}, "notes": ["The least direct gap is taken within one spin.", "HSE06 with spin–orbit coupling isn't set up here for magnets.", "Spin–orbit coupling, which is left out, may change this gap.", "The remaining notes are on the crystal's structure and ground state.", "Without a U, r²SCAN can turn an insulating oxide or halide with moments into a metal.", "The magnetic orders were compared without spin–orbit coupling, which is strong on Ir, and can change which is lowest.", "r²SCAN can give a metal moments that are too large, or that the real one lacks, and can choose the wrong order."], "caution": "Some of these results are doubtful; see the notes after them.", "values": {"band_gap_eV": 0.15, "gap_type": "indirect", "valence_top_at": "X", "conduction_bottom_at": "Γ", "least_direct_gap_eV": 0.93, "least_direct_gap_at": "Γ", "band_gap_with_spin_orbit_eV": null}, "structure": {"cell": {"a": 8.302}, "sites": [["K", "8c", 0.25, 0.25, 0.25], ["Gd", "4a", 0, 0, 0], ["Ir", "4b", 0.5, 0.5, 0.5], ["O", "24e", 0.2721, 0, 0]], "relaxed_in": "r²SCAN", "starting_structure": "a guess, made by putting other elements into another crystal's structure, and relaxing or resizing it with learned potentials"}, "ground_state": {"method": "r²SCAN", "program": "dft", "energy_above_hull_meV_per_atom": 0, "band_gap_eV": 0.0, "band_gap_with_spin_orbit_eV": 0.0, "magnetic_order": "ferrimagnetic", "kind_of_order_is_decided_in_this_method": false}, "notes_on_the_results": {"notes": ["Both edges belong to the minority spin.", "HSE06's state is the lower of two that were found with the d or f orbitals filled differently, by 15 meV per atom.", "HSE06 can hold up moments and open a false gap in a compound of a 4d or 5d metal that is really a metal, as many ruthenates and molybdates are.", "The remaining notes are on the crystal's structure and ground state.", "The magnetic order is undecided, since the lowest states are too close to rank with confidence."]}, "run_times": {"this_property": ["HSE06 single point with band energies, 3 runs (10 atoms, 5×5×5 k-mesh, spin-polarised): from 34 s (bands at 7 k-points) to 58 s (bands at 5 k-points) on 16 vCPUs, summing to 2.1 min.", "PBEsol+U single point, 2 runs (10 atoms, 16 k-points, spin-polarised): 7 to 10 s each on 4 vCPUs (Intel Xeon).", "PBEsol+U search for the lowest filling of the orbitals (10 atoms, 16 k-points, spin-polarised, light settings): 70 s on 4 vCPUs (Intel Xeon).", "PBEsol+U single point, 2 runs (10 atoms, 16 k-points, spin-polarised): 6 to 7 s each on 4 vCPUs (Intel Xeon).", "Together these used 41 vCPU-minutes."]}}